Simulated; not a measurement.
{"formula": "KMnCl2F", "space_group": "P4/mmm", "property": "phonon spectrum", "method": {"name": "harmonic phonons by finite displacements in r²SCAN+U", "program": "Our DFT code for the forces and phonopy 4.13 for the interpolation, with our own scripts for the force constants and sums", "known_error": "In our tests of r²SCAN, 11 of 136 crystals with a measured structure had an imaginary mode, and in 7 crystals whose lowest mode was at 20i to 73i cm⁻¹, VASP's lay within 9 cm⁻¹ of it."}, "notes": ["The force constants are from frozen waves at 7 distinct wavevectors, on a superlattice that is at least 13 Å across.", "The LO–TO splitting is from Born charges and ε∞ found by perturbation theory in our DFT code with PBEsol+U, on the crystal as relaxed in PBEsol+U, with a U of 3.9 eV on Mn, so the longitudinal modes and the highest frequency are less sure than the rest.", "The optical frequencies at Γ are without the shift of the longitudinal modes.", "The zone's boundary is listed only where a wave doubles the cell.", "The dispersion's lines are in the reciprocal axes of the conventional cell, and run from Γ up to the wave that doubles the primitive cell. A point with * is interpolated, which is least sure for the lowest branches, and can make a real mode imaginary. At ζ = 0 the longitudinal modes have their shift for that direction.", "A negative frequency is an imaginary one.", "The remaining notes are on the crystal's structure and ground state.", "In our tests on five chlorides and bromides, the gap in r²SCAN with a U was up to 1.5 eV too narrow. We have tested no fluoride, whose gap may be several eV too narrow.", "r²SCAN+U can choose the wrong magnetic order, or give one to a crystal that really has none."], "caution": "Some of these results are doubtful; see the notes after them.", "structure": {"cell": {"a": 5.158, "c": 4.075}, "sites": [["K", "1a", 0, 0, 0], ["Mn", "1d", 0.5, 0.5, 0.5], ["Cl", "2e", 0, 0.5, 0.5], ["F", "1c", 0.5, 0.5, 0]], "relaxed_in": "r²SCAN+U (U = 1.7 eV on Mn)", "starting_structure": "a calculated one, made by putting other elements into a structure from the Materials Project or the Crystallography Open Database and relaxing it with the learned potential PET-OMat"}, "values": {"has_imaginary_modes": true, "most_imaginary_frequency_cm-1": -36, "most_imaginary_at": "A", "highest_frequency_cm-1": 511, "optical_frequencies_at_gamma_cm-1": [55, 55, 93, 98, 125, 125, 130, 134, 134, 237, 237, 449], "highest_longitudinal_frequency_at_gamma_cm-1": 511, "frequencies_at_zone_boundary_cm-1": {"A": [-36, -36, 65, 105, 105, 114, 159, 164, 172, 172, 172, 172, 207, 286, 430], "X": [49, 62, 66, 76, 107, 115, 117, 120, 129, 129, 130, 223, 234, 240, 449], "R": [59, 70, 77, 94, 104, 120, 125, 132, 142, 175, 180, 191, 216, 286, 438], "M": [69, 71, 71, 96, 97, 101, 101, 128, 128, 164, 166, 218, 218, 259, 449], "Z": [70, 70, 75, 75, 113, 119, 119, 132, 141, 146, 146, 220, 220, 284, 459]}, "dispersion_cm-1": {"(ζ, 0, 0)": {"ζ = 0": [0, 0, 0, 55, 70, 93, 98, 125, 130, 132, 134, 202, 237, 278, 449], "ζ = 1/8*": [18, 21, 38, 56, 78, 93, 98, 126, 129, 132, 134, 202, 237, 275, 449], "ζ = 1/4*": [34, 40, 58, 71, 90, 98, 101, 127, 127, 132, 132, 206, 236, 266, 449], "ζ = 3/8*": [45, 57, 61, 83, 95, 108, 118, 123, 128, 129, 130, 214, 235, 252, 449], "ζ = 1/2": [49, 62, 66, 76, 107, 115, 117, 120, 129, 129, 130, 223, 234, 240, 449]}, "(ζ, ζ, 0)": {"ζ = 0": [0, 0, 0, 55, 70, 93, 98, 125, 130, 132, 134, 202, 237, 278, 449], "ζ = 1/8*": [28, 29, 51, 62, 77, 94, 97, 122, 129, 132, 143, 202, 230, 277, 449], "ζ = 1/4*": [46, 56, 81, 82, 96, 96, 97, 110, 124, 139, 170, 205, 213, 273, 449], "ζ = 3/8*": [57, 76, 78, 88, 96, 99, 112, 115, 120, 156, 181, 207, 213, 264, 449], "ζ = 1/2": [69, 71, 71, 96, 97, 101, 101, 128, 128, 164, 166, 218, 218, 259, 449]}, "(0, 0, ζ)": {"ζ = 0": [0, 0, 0, 55, 55, 93, 100, 125, 125, 134, 134, 166, 237, 237, 511], "ζ = 1/8*": [29, 29, 57, 59, 59, 96, 124, 124, 125, 135, 135, 168, 235, 235, 506], "ζ = 1/4*": [51, 51, 69, 69, 91, 104, 122, 122, 138, 138, 153, 203, 230, 230, 490], "ζ = 3/8*": [64, 64, 75, 75, 111, 117, 120, 120, 143, 143, 149, 223, 223, 260, 470], "ζ = 1/2": [70, 70, 75, 75, 113, 119, 119, 132, 141, 146, 146, 220, 220, 284, 459]}}, "density_of_states": {"bin_width_cm-1": 40, "percent_of_modes": [2, 17, 25, 22, 10, 12, 4, 1, 0, 0, 1, 6, 0], "percent_imaginary": 0.4}, "mean_frequency_cm-1": null, "zero_point_energy_meV_per_atom": null, "vibrational_entropy_J_per_K_mol_atoms": null, "isochoric_heat_capacity_J_per_K_mol_atoms": null}, "ground_state": {"method": "r²SCAN+U", "program": "our DFT code", "energy_above_hull_meV_per_atom": 11, "magnetic_order": "antiferromagnetic"}, "notes_on_the_results": {"notes": ["There are imaginary modes at 1 of the 7 wavevectors that were calculated. The lowest calculated mode is 36i cm⁻¹ at A. It has 37% of its kinetic energy on K, 36% on Cl and 27% on F. F moves furthest. So the crystal would distort at 0 K, unless zero-point motion prevents it. Heat can make such a structure stable, which harmonic phonons can't show.", "The sums over the modes don't count as values, since they need every mode to be real. With every imaginary mode, which is 0.4% of all, taken as a real one of the same size, the sums over the zone give a mean frequency of 155 cm⁻¹, a zero-point energy of 28.8 meV per atom, and at 298 K an entropy of 37.3 and a heat capacity of 23.5 J/(K·mol of atoms). The lowest gap in the spectrum runs from 286 to 430 cm⁻¹.", "The forces are those of its calculated antiferromagnetic order at 0 K."]}, "run_times": {"this_property": ["Our DFT code, r²SCAN+U single point, 11 runs (10 atoms, 4×4×4 k-mesh, spin-polarised): 13 to 28 s each on 4 vCPUs, summing to 4.1 min.", "Our DFT code, r²SCAN+U single point, 15 runs (20 atoms, 32 k-points, spin-polarised): 8 to 24 s each on 16 vCPUs, summing to 2.9 min.", "Our DFT code, PBEsol+U single point, 2 runs (10 atoms, spin-polarised): 9 s (75 k-points) and 9 s (192 k-points) on 4 vCPUs.", "Our DFT code, PBEsol+U relaxation (10 atoms, 75 k-points, spin-polarised, 5 steps): 8 s on 4 vCPUs (AMD EPYC).", "Our DFT code, PBEsol+U single point with band energies, 2 runs (10 atoms, 192 k-points, spin-polarised): 12 s (bands at 37 k-points) and 26 s (bands at 8 k-points) on 4 vCPUs.", "Our DFT code, PBEsol+U DFPT permittivity and Born charges with their ground state (10 atoms, 75 k-points, further k-points of its own for the field's response, spin-polarised): 9 s on 16 vCPUs (AMD EPYC).", "phonopy, phonon spectrum and thermal properties from given force constants (5 atoms): 3 s on 4 vCPUs (AMD EPYC).", "phonopy, phonon density of states from given force constants (5 atoms): 2 s on 4 vCPUs (AMD EPYC).", "phonopy, phonon dispersion from given force constants (5 atoms): 2 s on 4 vCPUs (AMD EPYC).", "Together these used 70 vCPU-minutes."]}}